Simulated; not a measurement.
{"formula": "CoPd3In2Se6", "space_group": "P-3m1", "property": "optical response and colour of a metal", "method": {"name": "r²SCAN", "program": "dft", "known_error": "In our tests on 21 metals, its reflectance near 633 nm missed the measured one by 4 percentage points in the median, but by 19 to 28 in copper, TiN and AuAl₂, and in an earlier test by 38 in VN."}, "notes": ["The spectrum is that of independent particles, without local fields or spin–orbit coupling. The free electrons' damping isn't calculated, but taken as 0.1 eV. The transitions between bands are smeared by 0.1 eV, and their lifetimes, which would smooth peaks and dips, are left out.", "A reflectance is a flat surface's at normal incidence, and the colour is that of its mirror reflection in daylight. They and ε are means over polarisations. The film is free-standing and has that mean ε, and the sunlight is AM1.5G. The sphere is far smaller than the wavelength, and a value for a range is a mean over photon energy.", "The lowest plasmon is taken as the first energy at which ε₁ rises through zero with an ε₂ under 2, or under 5 if that zero is sharp. The strongest peak of energy loss can lie far higher. Over 8 eV ε₁ often grazes zero, so the plasmon can be many eV wide, and another zero could have counted. Its energy hasn't been tested against measurement."], "structure": {"cell": {"a": 7.297, "c": 5.335}, "sites": [["Co", "1a", 0, 0, 0], ["Pd", "3e", 0.5, 0, 0], ["In", "2d", "1/3", "2/3", 0.3583], ["Se", "6i", 0.1639, 0.8361, 0.7603]], "relaxed_in": "r²SCAN", "starting_structure": "a calculated one, made by putting other elements into a structure from the Materials Project or the Crystallography Open Database and relaxing it with the learned potential PET-OMat"}, "values": {"unscreened_plasma_energy_of_free_electrons_eV": 2.76, "least_unscreened_plasma_energy_over_polarisations_eV": 2.62, "polarisation_of_plasmon_and_onset": "none, as they are those of the mean ε", "lowest_plasmon_eV": 17.2, "interband_onset_eV": null, "reflectance_percent": {"450 nm": 48, "550 nm": 49, "633 nm": 52, "650 nm": 52}, "permittivity_at_633_nm": {"ε1": 1.5, "ε2": 21}, "interband_ε2": {"0.5 eV": 5.2, "0.75 eV": 16, "1 eV": 36, "1.25 eV": 33, "1.5 eV": 26, "2 eV": 20, "3 eV": 13, "5 eV": 7.0}, "colour_CIELAB": {"L*": 76, "a*": 3, "b*": 2, "C*": 3}, "sunlight_absorbed_by_an_opaque_piece_percent": 47, "daylight_through_a_10_nm_film_percent": 27, "width_of_hyperbolic_range_eV": 0.0, "absorption_of_a_small_sphere_in_water_um2_per_um3": {"400 to 700 nm": 16, "700 to 1350 nm": 4.6}, "mean_interband_ε2_from_800_to_2500_nm": 25}, "ground_state": {"method": "r²SCAN", "program": "dft", "energy_above_hull_meV_per_atom": 58, "magnetic_order": "none"}, "notes_on_the_results": {"notes": ["The free electrons' plasma energy is 2.76 eV (2.8 across c and 2.6 along c). The mean ε₁ first rises through zero at 0.45 eV, but with an ε₂ of 13 that is too damped to count as a plasmon. The lowest zero that is sharp, or has little loss, is the plasmon at 17.20 eV.", "Up to 8 eV, the mean ε₂ of the transitions between bands has a local peak of 36 at 1.1 eV. It is already over 1 at 0.3 eV, the lowest energy that is looked at, so no onset is given. A clear window, in which it stays under 1 just above the plasmon, is looked for only where the plasmon lies under 5 eV.", "At 633 nm, by axis, ε is 1.4 + 24i across c and 1.8 + 14i along c. Depending on the polarisation, it reflects 56% across c and 45% along c, a contrast of 10 points by the unrounded values.", "The absorption of a small sphere of it in water has no strong, clear peak between 0.5 and 5 eV, but rises to 72 μm² per μm³ by 5 eV. The sphere's plasmon needs ε₁ near −3.5 and a small ε₂.", "From 6.77 eV to 8 eV, the highest that is looked at, ε₁ is negative for one polarisation and positive for another, and that is the widest of several such stretches. But to count as hyperbolic it has to be larger in size than ε₂ in both, and no such range is 0.05 eV wide. Within that stretch it comes nearest at 7.04 eV, where ε is 0.62 + 3.4i across c and −0.86 + 3.7i along c."]}, "run_times": {"this_property": ["r²SCAN single point with independent-particle optics (12 atoms, 252 k-points, 63-point k-mesh for the optics, 189 bands, k·p interpolation between the k-points): 1.7 min on 4 vCPUs (Intel Xeon)."]}}